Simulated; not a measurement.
{"formula": "NaMg(SO4)2", "space_group": "P-3m1", "property": "relaxed structure and formation energy", "method": {"name": "r²SCAN", "program": "dft", "known_error": "On oxides and halides in our tests, it missed measured formation enthalpies by 0.07 eV per atom and volumes by 1% on average. Its competing phases and elements may have used any of our builds. Put on one zero, their energies agreed within 0.13 meV per atom in nine of ten, but about one magnetic run in fifty ended in another state."}, "notes": ["A learned potential took the relaxation's first steps, and DFT finished it. No distortion of lower symmetry was looked for, except any that an order of spins or orbitals brings, so the crystal may be unstable against one.", "The hull is built from a list of measured and predicted phases of these elements, in the same method. Most of those were relaxed by a learned potential and then loosely by DFT, which in a few left the potential's cell as it was.", "The states at the Fermi level are averaged over about 0.1 eV.", "A label such as O1 counts that element's sites, in the structure's order.", "The formation energy is relative to bcc Na, hcp Mg, orthorhombic S₈ and O₂ molecules.", "Our list of phases has no other structure of this formula, so none was compared.", "Without a U, r²SCAN can turn an insulating oxide or halide with moments into a metal.", "r²SCAN can give a metal moments that are too large, or that the real one lacks, and can choose the wrong order."], "values": {"formation_energy_eV_per_atom": -1.768, "energy_above_hull_meV_per_atom": 96, "cohesive_energy_eV_per_atom": 4.39, "band_gap_eV": 0.0, "states_at_fermi_level_per_eV_per_atom": 0.5, "unenhanced_sommerfeld_coefficient_mJ_per_K2_per_mol_of_atoms": 1.18, "density_g_per_cm3": 2.61, "volume_Å3_per_atom": 12.7, "magnetic_order": "ferromagnetic", "kind_of_order_is_decided_in_this_method": true, "net_moment_μB_per_formula_unit": 1.0, "dimensions_of_bonding": 3, "is_polar": false, "nearest_neighbours_Å": {"S–O": 1.47, "Mg–O": 2.03, "Na–O": 2.58}, "neighbours": {"Na": "12 O (6 at 2.58 and 6 at 2.98 Å)", "Mg": "6 O at 2.03 Å [MgO₆ octahedron, angles 85 to 95°]", "S": "4 O at 1.47 Å", "O1": "1 S at 1.47 Å and 3 Na at 2.98 Å", "O2": "1 S at 1.47 Å, 1 Mg at 2.03 Å and 1 Na at 2.58 Å"}, "shortest_distances_of_other_pairs_Å": {"Na–Mg": 3.3}, "lowest_mixture_of_other_formulas": [{"formula": "MgSO4", "space_group": "Cmcm", "share_of_atoms": 0.5, "formation_energy_eV_per_atom": -2.123, "structure_is_from": "the Materials Project"}, {"formula": "Na2S2O7", "space_group": "P-1", "share_of_atoms": 0.458, "formation_energy_eV_per_atom": -1.748, "structure_is_from": "the Materials Project"}, {"formula": "O2", "space_group": "C2/m", "share_of_atoms": 0.042, "formation_energy_eV_per_atom": -0.028, "structure_is_from": "the Materials Project"}], "energy_above_that_mixture_meV_per_atom": 96}, "structure": {"cell": {"a": 5.16, "c": 6.607}, "sites": [["Na", "1a", 0, 0, 0], ["Mg", "1b", 0, 0, 0.5], ["S", "2d", "1/3", "2/3", 0.235], ["O", "2d", "1/3", "2/3", 0.0128], ["O", "6i", 0.1776, 0.8224, 0.3076]], "relaxed_in": "r²SCAN", "before_relaxation": {"source": "a calculated one from the Alexandria database", "space_group": "P-3m1", "cell": {"a": 5.211, "c": 6.869}, "sites": [["Na", "1a", 0, 0, 0], ["Mg", "1b", 0, 0, 0.5], ["S", "2d", "1/3", "2/3", 0.2423], ["O", "2d", "1/3", "2/3", 0.0274], ["O", "6i", 0.178, 0.822, 0.3127]]}}, "notes_on_the_results": {"notes": ["Through its 12 O, Na shares faces with 2 Mg, and edges with 6 Na and 6 S. Through its 6 O, Mg shares faces with 2 Na, and corners with 6 S. Through its 4 O, S shares edges with 3 Na, and corners with 3 Mg.", "Its Fermi level lies about 0.2 eV below a gap of about 6.6 eV, with 1 hole between them for every 12 atoms."]}, "run_times": {"relaxation_and_ground_state": ["The learned potential PET-MAD, first guess at the structure, which DFT may not use (12 atoms): 20 s on 4 vCPUs (AMD EPYC).", "r²SCAN single point, 7 runs: from 6 s (12 atoms, 144 k-points, light settings) to 16 s (12 atoms, 800 k-points) on 4 vCPUs (Intel Xeon), summing to 82 s.", "r²SCAN single point, 5 runs (spin-polarised): from 10 s to 24 s (both of those: 24 atoms, 72 k-points, light settings) on 16 vCPUs (Intel Xeon), summing to 66 s.", "r²SCAN relaxation, 2 runs (12 atoms, 288 k-points, 5 steps): 7 s (spin-polarised) and 8 s on 16 vCPUs.", "r²SCAN single point with band energies, 2 runs (12 atoms, 800 k-points, spin-polarised): 12 s (bands at 4 k-points) and 22 s (bands at 208 k-points) on 16 vCPUs (Intel Xeon).", "Together these used 37 vCPU-minutes."]}}